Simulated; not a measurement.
{"formula": "CaMg(AsO4)F", "space_group": "C2/c", "property": "large polarons", "method": {"name": "r²SCAN, by Fröhlich's model and Feynman's solution of it, from the band masses, the Born charges and the vibrations at Γ", "program": "dft", "known_error": "In our tests on six simple semiconductors and halides, the electrons' coupling lay within 20% of the value that follows from measurements in five (listed by Devreese, arXiv:cond-mat/0004497) and was half of it in CuCl (whose measured phonon we took from memory), and holes, edges of d or f bands and compounds of Pb, Bi or Po weren't tested."}, "notes": ["Spin–orbit coupling is left out. Where an edge is made of the levels of As, other than s levels, it can change that carrier's mass severalfold, and the other values change with the mass.", "Masses are in electron masses, at the polar phonons' energy from each band edge, and α is the Fröhlich coupling. The model leaves out short-range forces, which can trap a carrier whatever its α.", "The remaining notes are on the crystal's structure and ground state.", "The gap in r²SCAN is typically 20 to 30% too narrow, by our tests."], "caution": "Some of these results are doubtful; see the notes after them.", "values": {"electron_frohlich_coupling": 2.96, "electron_polaron_binding_meV": 168, "electron_polaron_mass_m_e": 0.94, "hole_frohlich_coupling": 9.64, "hole_polaron_binding_meV": null, "hole_polaron_mass_m_e": null, "mean_longitudinal_polar_phonon_meV": 54}, "structure": {"cell": {"a": 6.698, "b": 8.944, "c": 7.066, "beta": 113.42}, "sites": [["Ca", "4e", 0, 0.3322, 0.25], ["Mg", "4a", 0, 0, 0], ["As", "4e", 0, 0.6787, 0.25], ["O", "8f", 0.1133, 0.2151, 0.6203], ["O", "8f", 0.179, 0.438, 0.9231], ["F", "4e", 0, 0.0818, 0.25]], "relaxed_in": "r²SCAN", "starting_structure": "a measured one from the Crystallography Open Database"}, "ground_state": {"method": "r²SCAN", "program": "dft", "energy_above_hull_meV_per_atom": 0, "magnetic_order": "none"}, "notes_on_the_results": {"notes": ["ε∞ is 2.81 and ε₀ is 10.3, and 1/ε∞ − 1/ε₀, as a mean over directions, is 0.255. The longitudinal polar modes that screen most lie between 18 and 110 meV. One mean stands for them only roughly.", "Electrons, at Γ: the conductivity mass is 0.50, and α uses ⟨√m⟩² = 0.49. Summed over the polar modes, α is 2.96, and with a mean phonon of 54 meV the length √(ħ/2mω) is 11.9 Å. The polaron is bound by 168 meV, and its mass is 0.94.", "Holes, at Γ: the conductivity mass is 6.0, and α uses ⟨√m⟩² = 5.2. Summed over the polar modes, α is 9.64, and with a mean phonon of 54 meV the length √(ħ/2mω) is 3.7 Å. The polaron is bound by 688 meV, and its mass is 590. The polaron's binding and mass count as no value, since so strongly coupled a carrier may well trap itself and hop, which a large polaron's model doesn't describe.", "Each band within 0.12 eV of an edge is calculated out to 0.4 Å⁻¹ from it, and interpolated smoothly between the calculated directions. The conductivity mass is from the carriers' mean squared speed in those bands, by Boltzmann's weights. Their kT is set to two fifths of the phonons' energy, so that a parabolic band's current would be carried at that energy.", "For the coupling and the range of masses, a band is taken as a parabola in each direction, which understates α and the polaron's mass where it flattens further out. Where it doesn't reach the phonons' energy, the parabola is fitted where it comes nearest to that, and is rough. In the coupling, a split-off band counts by its Boltzmann factor at 300 K, or is left out if it's over 0.04 eV away and flat in some direction. A polaron's mass is the conductivity mass times the factor that Feynman's whole solution gives for the ellipsoid that best fits its band."]}, "run_times": {"this_property": ["r²SCAN DFPT Γ-point phonons, permittivity and Born charges with their ground state (16 atoms, 48 k-points, 48-point k-mesh for the density and further k-points of its own for the field's response): 23 s on 16 vCPUs (AMD EPYC).", "r²SCAN single point with band energies (16 atoms, 48 k-points, bands at 105 k-points): 10 s on 16 vCPUs (AMD EPYC).", "Together these used 8.8 vCPU-minutes."]}}